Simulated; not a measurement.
{"formula": "GdCuSnTe3", "space_group": "Cmcm", "property": "Mössbauer parameters", "of": {"nucleus": "155Gd"}, "method": {"name": "r²SCAN+rVV10", "program": "dft", "known_error": "In our tests its isomer shifts missed 17 measured ones by 0.02 mm/s on average, of a range of 0.7."}, "notes": ["The parameters are for atoms at rest. Velocities are for the γ ray of 86.5 keV. The coupling is eQVzz, for the ground level's tabulated quadrupole moment Q of +1270 mb (Stone, IAEA, INDC(NDS)-0833, 2021).", "The isomer shift is against a source in SmPd₃, from the density at the nucleus by a straight line that is fitted to the measured shifts of 17 sites. Thirteen of those sites are in closely related silicides, and none is in an oxide. In our tests on three metals, Vzz was 0.4 to 1.6 times the measured one.", "Spin–orbit coupling is left out, which can move the gradients at and beside Gd, Sn and Te. In our tests it moved some heavy elements' by next to nothing, and Bi's in Bi₂Se₃ by over half.", "The gradients are those of the magnetic state, whose order, uneven filling of the orbitals or slight distortion can give a site a gradient or an asymmetry that the structure's symmetry forbids.", "The remaining notes are on the crystal's structure and ground state.", "Without spin–orbit coupling, a narrow gap in r²SCAN+rVV10 of a compound of Sb, Te, Hg or Tl can be too wide as well as too narrow.", "With spin–orbit coupling a gap in r²SCAN+rVV10 is usually too narrow, so it needn't be nearer the real one than the gap without.", "r²SCAN+rVV10 can choose the wrong magnetic order, or give one to a crystal that really has none."], "caution": "The crystal's structure or ground state is in some doubt; see the notes after the results.", "values": {"sites": {"Gd": {"isomer_shift_mm_per_s": 0.56, "quadrupole_coupling_mm_per_s": -2.27, "Vzz_1e21_V_per_m2": -5.16, "asymmetry": 0.08, "Vzz_axis": "at 14° to its shortest bond (to Te)"}}}, "structure": {"cell": {"a": 4.241, "b": 14.361, "c": 11.219}, "sites": [["Gd", "4a", 0, 0, 0], ["Cu", "4c", 0, 0.4724, 0.25], ["Sn", "4c", 0, 0.7658, 0.25], ["Te", "4c", 0, 0.0855, 0.25], ["Te", "8f", 0, 0.3541, 0.0706]], "relaxed_in": "r²SCAN+rVV10", "starting_structure": "a calculated one from the Open Quantum Materials Database"}, "ground_state": {"method": "r²SCAN+rVV10", "program": "dft", "energy_above_hull_meV_per_atom": 47, "magnetic_order": "antiferromagnetic", "kind_of_order_is_decided_in_this_method": false}, "notes_on_the_results": {"notes": ["No hyperfine field is given, since in our tests at Eu and Gd its contact part was 3 to 8 times the whole measured field.", "The remaining notes are on the crystal's structure and ground state.", "The magnetic order is undecided, since the lowest states are too close to rank with confidence.", "The gap depends on the order: in r²SCAN+rVV10 and on the same k-points, another state, with a net moment of 7.0 μB per formula unit, has a gap that is 0.17 eV narrower."]}, "run_times": {"this_property": ["r²SCAN+rVV10 single point with electric field gradients (12 atoms, 108 k-points, spin-polarised): 62 s on 16 vCPUs (Intel Xeon)."]}}